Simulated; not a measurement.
{"formula": "BaLaMg2Sn2", "space_group": "P-3m1", "property": "Bader charges", "method": {"name": "r²SCAN, with Bader's analysis of the density", "program": "our DFT code", "known_error": "In our tests on over 100 crystals, our DFT code's and VASP's mean charges of an element differed by 0.01 e in the median, and by about 0.3 e at most, in perchlorates, where our DFT code's match a calculation with all the electrons."}, "notes": ["A Bader charge is not an oxidation state: in a salt it's usually smaller, and in an alloy it also counts how the atoms share the space.", "Our own script averages the atoms' charges, and gives any maximum of the density on a bond between two like atoms of a non-metal or metalloid to those atoms.", "Electrons between the atoms, as in an electride, count as an atom's unless the density has a maximum there.", "The values leave out spin–orbit coupling."], "values": {"mean_charges_e": {"Ba": 1.21, "La": 1.16, "Mg": 1.3, "Sn": -2.48}, "mean_basin_volumes_Å3": {"Ba": 31.7, "La": 26.8, "Mg": 10.3, "Sn": 54.2}}, "structure": {"cell": {"a": 5.008, "c": 8.635}, "sites": [["Ba", "1a", 0, 0, 0], ["La", "1b", 0, 0, 0.5], ["Mg", "2d", "1/3", "2/3", 0.3027], ["Sn", "2d", "1/3", "2/3", 0.7255]], "relaxed_in": "r²SCAN", "starting_structure": "a calculated one from the Alexandria database"}, "ground_state": {"method": "r²SCAN", "program": "our DFT code", "energy_above_hull_meV_per_atom": 64, "magnetic_order": "none"}, "run_times": {"this_property": ["Our DFT code, r²SCAN single point with Bader charges (6 atoms, 576 k-points): 19 s on 4 vCPUs (AMD EPYC)."]}}